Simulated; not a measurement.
{"formula": "C14H18O8", "space_group": "P2_1", "property": "spin–orbit splittings at the band edges", "method": {"name": "r²SCAN with spin–orbit coupling", "program": "dft", "known_error": "In our tests on 11 semiconductors with no atom heavier than tellurium, r²SCAN's split-off energies were typically 5% under the measured ones (in Carrier and Wei, arXiv:cond-mat/0403409), while its gaps are usually too narrow, and its spin splittings have had only one test against measurement (Sakano et al., arXiv:1205.3005)."}, "notes": ["The bands, and so the gap, were made self-consistent with spin–orbit coupling, with no atom moved.", "Coordinates of k are in the reciprocal axes of the conventional cell.", "The remaining notes are on the crystal's structure and ground state.", "In a crystal of molecules, the gap in r²SCAN+rVV10 was typically 35 to 45% narrower than by G₀W₀ in our tests."], "caution": "The crystal's structure or ground state is in some doubt; see the notes after the results.", "structure": {"cell": {"a": 10.669, "b": 6.157, "c": 10.988, "beta": 98.85}, "sites": [["C", "2a", 0.0263, 0, 0.3901], ["C", "2a", 0.0594, 0.8248, 0.7807], ["C", "2a", 0.0657, 0.3631, 0.3038], ["C", "2a", 0.098, 0.5353, 0.6341], ["C", "2a", 0.1231, 0.1448, 0.3476], ["C", "2a", 0.1281, 0.0568, 0.9515], ["C", "2a", 0.1552, 0.723, 0.7087], ["C", "2a", 0.1965, 0.2643, 0.9842], ["C", "2a", 0.2355, 0.6106, 0.2894], ["C", "2a", 0.3212, 0.6886, 0.2035], ["C", "2a", 0.3428, 0.1968, 0.4305], ["C", "2a", 0.3674, 0.7539, 0.8223], ["C", "2a", 0.4302, 0.2385, 0.5476], ["C", "2a", 0.4672, 0.6227, 0.9003], ["H", "2a", 0.044, 0.7192, 0.857], ["H", "2a", 0.0639, 0.8591, 0.4426], ["H", "2a", 0.0521, 0.4641, 0.3826], ["H", "2a", 0.1282, 0.3974, 0.9691], ["H", "2a", 0.1653, 0.0698, 0.2731], ["H", "2a", 0.164, 0.4238, 0.6014], ["H", "2a", 0.1928, 0.8469, 0.6523], ["H", "2a", 0.2367, 0.2622, 0.0812], ["H", "2a", 0.2679, 0.2899, 0.9249], ["H", "2a", 0.272, 0.6908, 0.1091], ["H", "2a", 0.3566, 0.8494, 0.2318], ["H", "2a", 0.4016, 0.5761, 0.2108], ["H", "2a", 0.4143, 0.1203, 0.6176], ["H", "2a", 0.4087, 0.3988, 0.582], ["H", "2a", 0.4404, 0.1932, 0.1039], ["H", "2a", 0.4642, 0.4546, 0.869], ["H", "2a", 0.4497, 0.6232, 0.9958], ["H", "2a", 0.4717, 0.7351, 0.4681], ["O", "2a", 0.1089, 0.0283, 0.8281], ["O", "2a", 0.0948, 0.928, 0.0236], ["O", "2a", 0.1465, 0.4745, 0.2316], ["O", "2a", 0.2221, 0.1755, 0.4521], ["O", "2a", 0.2447, 0.6565, 0.3977], ["O", "2a", 0.2608, 0.6347, 0.7929], ["O", "2a", 0.3785, 0.9399, 0.7904], ["O", "2a", 0.3728, 0.186, 0.3287]], "relaxed_in": "r²SCAN+rVV10", "starting_structure": "a measured one from the Crystallography Open Database"}, "values": {"r²SCAN_gap_without_the_coupling_eV": 5.19, "r²SCAN_gap_with_the_coupling_eV": 5.19, "valence_top_at": "near k = (0.17, 0, −0.08)", "conduction_bottom_at": "near k = (0.5, 0.25, 0)", "valence_spin_splitting_meV": 0, "valence_spin_splitting_coefficient_α_eV_Å": "under 0.05", "conduction_spin_splitting_meV": 0}, "ground_state": {"method": "r²SCAN+rVV10", "program": "dft", "energy_above_hull_meV_per_atom": 204, "magnetic_order": "none"}, "notes_on_the_results": {"notes": ["Without the coupling, neither edge is a threefold level that lies clear of the other bands, so no split-off energy is given.", "Spins at the valence edge: the band's two branches lie within 1 meV of each other. Near Γ they have no splitting that is linear in k, or one with a coefficient under 0.05 eV Å.", "Spins at the conduction edge: the band's two branches lie within 1 meV of each other. The edge is a valley away from the k-points at which time reversal makes them meet, so it has no linear coefficient.", "The remaining notes are on the crystal's structure and ground state.", "The crystal's relaxation moved far from the starting structure.", "Its volume ends 8% smaller and its cell's b ends 7% shorter than in the measured structure from which it began. The calculation leaves out thermal and zero-point expansion."]}, "run_times": {"this_property": ["r²SCAN single point, 2 runs (80 atoms): 9 s (18 k-points) and 25 s (54 k-points) on 16 vCPUs (AMD EPYC).", "r²SCAN single point with band energies, 3 runs (80 atoms, 18 k-points): from 28 s (bands at 15 k-points) to 43 s (bands at 51 k-points) on 16 vCPUs, summing to 1.9 min.", "r²SCAN+SOC single point with band energies (80 atoms, 18 k-points, with a search for the band edges over many further k-points): 3.0 min on 16 vCPUs (AMD EPYC).", "Together these used 88 vCPU-minutes."]}}